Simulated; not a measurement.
{"material": "amorphous SiO₂/largely crystalline HfO₂ with an oxide layer of 50% Ge and 50% Nb", "family": "dipole layers between amorphous silica and largely crystalline hafnia", "design": {"dopant": "Nb", "codopant": "Ge", "share": 50}, "added_cations_1e14_per_cm2": {"Ge": 3.63, "Nb": 3.63}, "method": "Learned potentials made this structure. NEP89 quenched the two films, and PET-MAD relaxed them, and then, with every mass set to 25 u, melted the middle of the stack at 5000 K, held it at 3200 K for 4.5 ps, cooled it to 1400 K in 9 ps and then to 100 K, and relaxed it. r²SCAN at 500 eV (PAW, Γ point, dipole correction) then relaxed it for up to 12 steps, towards 0.12 eV/Å. Atoms tagged 0 stayed where the potentials put them, and those tagged 2 moved as one body. The undoped stacks' and crystalline oxides' values were calculated beforehand in the DFT code, with the same PAW files. A threshold shift is the vacuum step of a blank, which is the same stack with a layer of HfO₂, less this stack's.", "check_against_measurements": "This method missed its check: for six elements, differences between mean shifts were 0.32 V off, where 0.25 was allowed and predicting no change gives 0.44. That supports a large change's direction, and not its size. The other quantities are unchecked. No measured shift was compared for Ge. No measured shift was compared for Nb.", "limits": "There is no silicon channel, gate metal or fixed charge, and the layer was put at the interface by hand. The potentials have no explicit long-range electrostatics. PET-MAD's energies favour large dipoles more than r²SCAN's do, so it probably exaggerates differences between layers. The slab's free faces can set its gap. The melt's height is fixed by an assumed volume for each oxide, which the added thickness mostly repeats.", "note": "This is one small glass. Its step scatters from glass to glass by 0.6 to 1.2 V, depending on the layer, so only the mean of many is a prediction. A state's shares are as the DFT code divides it among the atoms, and another division would give other shares.", "zero_of_the_shifts": "The blank only adds HfO₂ to HfO₂, which should shift nothing, yet its vacuum step lies 0.26 ± 0.05 V from that of the stack with no layer, for an unknown cause. So the zero of these shifts is unsure by about that much, and those from the blank were mostly more negative than the measured ones. This layer's mean shift is negative from the blank and positive from the stack with no layer, so the calculation doesn't show which way it moves a threshold.", "threshold_shift_of_all_cells_V": {"mean": -0.135, "standard_error": 0.064, "cells": 125, "mean_from_the_stack_with_no_layer": 0.124}, "r2SCAN": {"vacuum_step_hafnia_less_silica_eV": -1.805, "slab_gap_eV": 4.07, "highest_filled_state_shares": {"O": 0.95, "Si": 0.0, "Hf": 0.04, "Nb": 0.0, "Ge": 0.0}, "lowest_empty_state_shares": {"O": 0.33, "Si": 0.01, "Hf": 0.03, "Nb": 0.61, "Ge": 0.03}, "threshold_shift_V": 0.246, "largest_force_left_eV_per_angstrom": 0.105, "dopants": {"Ge": {"effective_coordination_number": 4.23, "oxygen_bond_angstrom": 1.773, "share_of_its_oxygens_on_Si": 0.21, "share_of_its_oxygens_on_Hf": 0.43}, "Nb": {"effective_coordination_number": 4.27, "oxygen_bond_angstrom": 1.894, "share_of_its_oxygens_on_Si": 0.31, "share_of_its_oxygens_on_Hf": 0.31}}, "Si_O_Si_bridges": 44, "oxygens_on_one_Si": 8, "O_O_bonds": 0}, "structure_from_the_learned_potentials": {"cell_angstrom": [10.5, 10.5, 29.0], "elements": "O O Si O O O O Si Si O O Si O O O Si O O Si Si Si O O Si O O O Si O O Si Si O O O O O Si Si O O O Si Si O O Si O O Si O O O O O O O O O Si O Si Si O O O O Si Si O O Si O Hf O Hf O Hf Hf O O Hf Hf O O O O Hf O O O O O O O Hf O Hf O Hf O Hf O O Hf O O Hf O O O Hf O Hf O O O O O Hf O O O Hf O O O O Hf Hf O Hf Hf Hf O O O Hf O O O O O Hf Nb O O O Nb O O O Ge Nb O O O O Ge Ge Ge O Nb O O O O O O O", "tags": "01110100010100111001001000001100110001001010111011101010000110101111011111221112112122221122211211111212211122222222111112111212122112122221122211111111111111111111111111", "positions_angstrom": [[2.293, 9.936, 7.021], [7.961, 0.695, 9.887], [4.418, 7.296, 11.866], [3.033, 4.536, 11.052], [10.026, 10.475, 7.226], [6.603, 3.858, 13.076], [7.614, 9.796, 5.917], [3.198, 8.731, 6.427], [0.568, 2.601, 8.494], [2.946, 0.444, 11.007], [9.346, 1.275, 5.129], [2.613, 9.605, 11.841], [1.461, 1.271, 8.502], [9.196, 4.045, 5.261], [3.9, 4.14, 13.692], [6.186, 6.262, 9.66], [7.823, 8.188, 12.67], [6.15, 9.936, 8.073], [1.002, 10.329, 7.92], [7.393, 4.355, 11.692], [3.392, 6.002, 7.303], [3.493, 7.612, 7.579], [5.696, 6.776, 12.711], [0.441, 7.893, 5.626], [5.853, 1.203, 6.111], [0.282, 7.858, 7.268], [1.754, 5.787, 7.369], [6.083, 5.442, 6.568], [8.382, 5.655, 11.933], [5.446, 0.419, 10.466], [0.398, 6.431, 8.078], [9.341, 2.633, 6.05], [6.432, 4.818, 10.435], [3.907, 2.537, 9.888], [2.081, 8.043, 5.354], [0.166, 2.857, 6.952], [4.703, 9.292, 5.945], [3.12, 3.907, 9.551], [6.062, 10.117, 6.456], [10.09, 9.16, 5.045], [1.042, 2.121, 13.671], [6.029, 2.026, 8.572], [2.876, 4.939, 12.611], [9.2, 10.286, 5.821], [0.646, 9.428, 9.237], [1.574, 3.718, 9.091], [0.389, 0.827, 12.954], [9.614, 5.577, 7.483], [10.108, 1.14, 11.552], [4.26, 1.394, 10.995], [9.745, 2.543, 9.378], [6.267, 6.156, 8.011], [3.188, 6.503, 12.551], [4.55, 5.86, 6.102], [1.567, 10.199, 12.94], [10.116, 6.56, 5.114], [7.469, 5.895, 5.795], [5.995, 3.833, 6.572], [8.076, 2.392, 7.03], [6.453, 0.592, 9.24], [4.039, 8.865, 12.116], [9.087, 5.544, 5.906], [8.973, 1.796, 10.57], [3.85, 4.76, 8.272], [9.675, 8.069, 11.122], [1.816, 8.379, 11.17], [4.802, 6.91, 10.299], [0.521, 8.204, 10.267], [6.465, 2.39, 7.054], [8.167, 2.978, 11.332], [0.587, 6.699, 9.617], [8.319, 7.245, 11.454], [4.469, 4.726, 18.198], [8.109, 0.736, 19.792], [4.562, 0.605, 21.945], [8.054, 1.866, 23.524], [10.093, 10.138, 16.507], [1.058, 6.075, 19.8], [2.798, 3.474, 18.329], [6.3, 3.018, 23.953], [2.677, 7.268, 20.032], [6.209, 8.644, 18.851], [9.8, 4.452, 22.422], [9.802, 2.02, 20.17], [4.562, 5.854, 21.94], [9.807, 0.576, 23.898], [1.051, 0.61, 21.941], [4.556, 7.114, 23.522], [4.655, 10.072, 18.304], [6.211, 4.699, 20.192], [9.81, 8.267, 23.951], [8.058, 8.582, 22.138], [4.559, 8.581, 22.133], [6.28, 10.102, 20.332], [0.089, 5.169, 15.588], [4.555, 1.866, 23.524], [6.306, 7.23, 20.303], [4.519, 6.047, 19.841], [8.099, 9.584, 18.576], [6.05, 3.469, 17.929], [2.576, 6.384, 15.646], [1.052, 1.867, 23.523], [6.313, 8.895, 16.784], [1.051, 3.334, 22.132], [1.054, 7.117, 23.518], [2.925, 10.02, 20.246], [0.951, 4.584, 18.382], [9.76, 3.441, 18.751], [6.311, 0.576, 23.896], [4.554, 3.328, 22.13], [2.804, 5.825, 23.884], [9.807, 9.704, 22.425], [8.05, 5.86, 21.941], [2.803, 4.447, 22.419], [8.052, 3.333, 22.134], [1.046, 5.858, 21.938], [1.46, 4.67, 13.319], [2.805, 4.715, 20.183], [4.906, 1.085, 15.107], [9.958, 8.72, 18.491], [1.248, 7.376, 17.926], [2.804, 8.264, 23.95], [2.72, 2.056, 19.841], [4.592, 0.979, 19.743], [9.721, 4.732, 20.31], [6.305, 5.825, 23.897], [7.994, 4.339, 18.319], [6.304, 8.266, 23.955], [2.911, 8.737, 18.534], [6.31, 9.7, 22.427], [8.062, 0.609, 21.943], [1.079, 0.807, 19.88], [7.872, 5.917, 19.777], [6.303, 4.451, 22.424], [6.481, 1.976, 19.401], [9.802, 3.018, 23.951], [2.804, 0.575, 23.892], [8.056, 7.114, 23.526], [2.803, 3.016, 23.949], [9.749, 7.156, 19.723], [9.874, 9.971, 20.29], [1.057, 8.584, 22.128], [9.801, 5.826, 23.894], [2.808, 9.7, 22.424], [5.272, 2.949, 14.091], [9.713, 0.224, 13.899], [0.468, 8.146, 14.674], [5.91, 3.372, 15.873], [1.07, 3.616, 14.914], [1.147, 9.851, 18.493], [3.195, 9.26, 16.403], [0.791, 1.953, 18.036], [9.724, 9.332, 14.911], [4.84, 9.876, 15.878], [4.715, 1.919, 12.474], [2.336, 3.375, 16.208], [7.31, 6.973, 18.062], [8.682, 1.706, 17.895], [7.674, 7.641, 16.415], [6.624, 7.734, 13.861], [10.058, 1.338, 16.84], [4.543, 7.499, 18.422], [0.946, 6.805, 15.993], [4.413, 2.217, 18.046], [8.06, 8.887, 15.069], [10.03, 2.657, 15.742], [5.38, 8.888, 14.401], [9.421, 7.607, 16.832], [6.982, 6.599, 15.179], [7.41, 7.246, 10.103]]}, "structure_after_r2SCAN": {"cell_angstrom": [10.5, 10.5, 29.0], "elements": "O O Si O O O O Si Si O O Si O O O Si O O Si Si Si O O Si O O O Si O O Si Si O O O O O Si Si O O O Si Si O O Si O O Si O O O O O O O O O Si O Si Si O O O O Si Si O O Si O Hf O Hf O Hf Hf O O Hf Hf O O O O Hf O O O O O O O Hf O Hf O Hf O Hf O O Hf O O Hf O O O Hf O Hf O O O O O Hf O O O Hf O O O O Hf Hf O Hf Hf Hf O O O Hf O O O O O Hf Nb O O O Nb O O O Ge Nb O O O O Ge Ge Ge O Nb O O O O O O O", "tags": "01110100010100111001001000001100110001001010111011101010000110101111011111221112112122221122211211111212211122222222111112111212122112122221122211111111111111111111111111", "positions_angstrom": [[2.293, 9.936, 7.021], [7.916, 0.738, 9.92], [4.24, 7.393, 11.686], [2.976, 4.57, 10.988], [10.026, 10.475, 7.226], [6.454, 3.977, 12.99], [7.614, 9.796, 5.917], [3.198, 8.731, 6.427], [0.568, 2.601, 8.494], [2.814, 0.545, 10.92], [9.346, 1.275, 5.129], [2.452, 9.744, 11.803], [1.461, 1.271, 8.502], [9.196, 4.045, 5.261], [3.664, 4.308, 13.597], [6.065, 6.292, 9.625], [7.702, 8.307, 12.618], [6.15, 9.936, 8.073], [1.002, 10.329, 7.92], [7.297, 4.422, 11.642], [3.392, 6.002, 7.303], [3.493, 7.612, 7.579], [5.525, 6.974, 12.561], [0.441, 7.893, 5.626], [5.853, 1.203, 6.111], [0.282, 7.858, 7.268], [1.754, 5.787, 7.369], [6.083, 5.442, 6.568], [8.256, 5.74, 11.897], [5.372, 0.45, 10.452], [0.398, 6.431, 8.078], [9.341, 2.633, 6.05], [6.324, 4.861, 10.398], [3.874, 2.562, 9.791], [2.081, 8.043, 5.354], [0.166, 2.857, 6.952], [4.703, 9.292, 5.945], [3.086, 3.927, 9.507], [6.062, 10.117, 6.456], [10.09, 9.16, 5.045], [0.879, 2.342, 13.619], [6.029, 2.026, 8.572], [2.69, 5.073, 12.484], [9.2, 10.286, 5.821], [0.654, 9.428, 9.223], [1.541, 3.742, 9.071], [0.315, 1.018, 12.89], [9.614, 5.577, 7.483], [10.14, 1.27, 11.43], [4.169, 1.439, 10.92], [9.696, 2.598, 9.311], [6.267, 6.156, 8.011], [3.014, 6.628, 12.394], [4.55, 5.86, 6.102], [1.544, 10.443, 12.974], [10.116, 6.56, 5.114], [7.469, 5.895, 5.795], [5.995, 3.833, 6.572], [8.076, 2.392, 7.03], [6.421, 0.597, 9.248], [3.882, 8.964, 11.879], [9.087, 5.544, 5.906], [8.929, 1.883, 10.521], [3.85, 4.76, 8.272], [9.49, 8.101, 10.97], [1.526, 8.517, 11.341], [4.629, 6.913, 10.158], [0.406, 8.233, 10.257], [6.465, 2.39, 7.054], [8.126, 3.069, 11.294], [0.604, 6.733, 9.617], [8.155, 7.321, 11.412], [4.015, 5.22, 17.968], [7.625, 1.244, 19.552], [4.073, 1.145, 21.71], [7.565, 2.407, 23.288], [9.59, 10.568, 16.328], [0.591, 6.576, 19.562], [2.355, 3.982, 18.104], [5.811, 3.558, 23.717], [2.209, 7.774, 19.815], [5.736, 9.131, 18.661], [9.311, 4.992, 22.186], [9.308, 2.531, 19.934], [4.072, 6.394, 21.704], [9.318, 1.116, 23.663], [0.562, 1.15, 21.705], [4.067, 7.654, 23.286], [4.176, 10.543, 18.063], [5.737, 5.2, 19.969], [9.321, 8.807, 23.715], [7.568, 9.123, 21.902], [4.07, 9.121, 21.897], [5.789, 10.617, 20.103], [-0.33, 5.518, 15.309], [4.066, 2.407, 23.288], [5.826, 7.732, 20.105], [4.048, 6.543, 19.607], [7.619, 10.071, 18.362], [5.609, 3.941, 17.752], [2.14, 6.726, 15.501], [0.563, 2.407, 23.287], [5.866, 9.303, 16.595], [0.562, 3.874, 21.896], [0.564, 7.658, 23.282], [2.451, 10.54, 20.013], [0.479, 5.087, 18.126], [9.293, 3.936, 18.507], [5.822, 1.116, 23.66], [4.065, 3.868, 21.894], [2.314, 6.365, 23.648], [9.318, 10.244, 22.189], [7.561, 6.4, 21.705], [2.314, 4.988, 22.183], [7.562, 3.873, 21.898], [0.557, 6.398, 21.702], [1.21, 4.888, 13.09], [2.323, 5.23, 19.952], [4.576, 1.384, 14.982], [9.487, 9.213, 18.281], [0.777, 7.836, 17.731], [2.315, 8.805, 23.714], [2.212, 2.563, 19.598], [4.094, 1.46, 19.499], [9.261, 5.231, 20.069], [5.816, 6.365, 23.662], [7.538, 4.84, 18.11], [5.815, 8.806, 23.719], [2.438, 9.212, 18.3], [5.821, 10.24, 22.191], [7.573, 1.149, 21.707], [0.594, 1.312, 19.634], [7.418, 6.409, 19.569], [5.814, 4.992, 22.188], [6.005, 2.474, 19.209], [9.313, 3.558, 23.715], [2.315, 1.115, 23.656], [7.567, 7.654, 23.29], [2.314, 3.556, 23.714], [9.278, 7.658, 19.518], [9.393, 10.488, 20.049], [0.567, 9.124, 21.892], [9.312, 6.366, 23.658], [2.318, 10.24, 22.189], [5.053, 3.136, 13.971], [9.517, 0.477, 13.701], [0.053, 8.469, 14.516], [5.608, 3.674, 15.743], [0.686, 3.949, 14.698], [0.683, 10.328, 18.276], [2.739, 9.595, 16.182], [0.258, 2.409, 17.785], [9.308, 9.65, 14.764], [4.402, 10.152, 15.639], [4.565, 2.053, 12.377], [1.897, 3.786, 16.041], [6.863, 7.455, 17.9], [8.173, 2.2, 17.641], [7.238, 8.074, 16.252], [6.336, 8.041, 13.692], [9.539, 1.789, 16.586], [4.082, 7.984, 18.205], [0.507, 7.129, 15.826], [3.947, 2.714, 17.854], [7.604, 9.332, 14.884], [9.565, 3.013, 15.39], [5.014, 9.164, 14.175], [8.983, 8.053, 16.632], [6.616, 6.957, 15.068], [7.206, 7.337, 10.103]]}, "run_times": ["melt and quench of 2 cells with the learned potential PET-MAD, 64 runs (170 atoms): 2,487 to 5,472 s each on 4 vCPUs (AMD EPYC, Intel Xeon).", "r²SCAN relaxation, 128 runs (170 atoms): 121 to 1,749 s each on 16 vCPUs (AMD EPYC, Intel Xeon).", "HSE06 single point, 4 runs (170 atoms): 461 to 986 s each on 16 vCPUs (AMD EPYC, Intel Xeon)."]}